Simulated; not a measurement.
{"formula": "Ba2RhPd", "space_group": "P2_1/m", "property": "electric field gradients and quadrupole couplings", "method": {"name": "r²SCAN", "program": "our DFT code", "known_error": "In our tests on 74 crystals, 83 quadrupole couplings of various elements lay typically 10% from the measured ones, and within 25% four times in five, though small ones can be far off."}, "notes": ["The gradients are for atoms at rest. Vzz is the tensor's principal value of largest size. A coupling is the size of eQVzz/h, for the isotope's tabulated quadrupole moment Q (Stone, IAEA, INDC(NDS)-0833, 2021). A site's number counts its element's sites in the structure's order.", "The gradient at Pd is what is left of large parts that cancel. In our repeats of gradients over 0.3 × 10²¹ V/m² that passed our other checks, our DFT code's and VASP's sizes differed by over a quarter at 3 of 36 sites of Pd and 12 of 55 of Pt."], "caution": "Some of these results are doubtful; see the notes after them.", "values": {"sites": {"Ba1": {"Vzz_1e21_V_per_m2": -4.96, "asymmetry": 0.7, "Vzz_axis": "at 59° to its shortest bond (to Rh)", "isotope": "137Ba", "quadrupole_coupling_size_MHz": 28.3, "highest_NQR_line_MHz": 15.3}, "Ba2": {"Vzz_1e21_V_per_m2": 4.67, "asymmetry": 0.91, "Vzz_axis": "along b", "isotope": "137Ba", "quadrupole_coupling_size_MHz": 26.7, "highest_NQR_line_MHz": 15.1}, "Rh": {"Vzz_1e21_V_per_m2": -6.34, "asymmetry": 0.11}, "Pd": {"Vzz_1e21_V_per_m2": -8.25, "asymmetry": 0.16, "isotope": "105Pd", "quadrupole_coupling_size_MHz": 132, "highest_NQR_line_MHz": 39.3}}}, "structure": {"cell": {"a": 5.738, "b": 4.949, "c": 8.842, "beta": 101.53}, "sites": [["Ba", "2e", 0.2181, 0.25, 0.4335], ["Ba", "2e", 0.719, 0.25, 0.921], ["Rh", "2e", 0.2049, 0.25, 0.7642], ["Pd", "2e", 0.682, 0.25, 0.271]], "relaxed_in": "r²SCAN", "starting_structure": "a calculated one from the Alexandria database"}, "ground_state": {"method": "r²SCAN", "program": "our DFT code", "energy_above_hull_meV_per_atom": 66, "magnetic_order": "none"}, "notes_on_the_results": {"notes": ["At Rh and Pd, a coarser mesh of k-points may change the gradient by up to a quarter, or by 0.04 × 10²¹ V/m² where it is small.", "Where the asymmetry is near 1, Vzz's sign and axis say little."]}, "run_times": {"this_property": ["Our DFT code, r²SCAN single point with electric field gradients, 2 runs (8 atoms): 22 s (756 k-points) and 31 s (1,680 k-points) on 16 vCPUs (AMD EPYC)."]}}